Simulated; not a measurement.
{"formula": "NaCo2F6", "space_group": "C2/m", "property": "Bader charges", "method": {"name": "r²SCAN+U (U = 2.3 eV on Co), with Bader's analysis of the density", "program": "our DFT code", "known_error": "In our tests on over 100 crystals, our DFT code's and VASP's mean charges of an element differed by 0.01 e in the median, and by about 0.3 e at most, in perchlorates, where our DFT code's match a calculation with all the electrons."}, "notes": ["A Bader charge is not an oxidation state: in a salt it's usually smaller, and in an alloy it also counts how the atoms share the space.", "Our own script averages the atoms' charges, and gives any maximum of the density on a bond between two like atoms of a non-metal or metalloid to those atoms.", "The remaining notes are on the crystal's structure and ground state.", "In our tests on five chlorides and bromides, the gap in r²SCAN with a U was up to 1.5 eV too narrow. We have tested no fluoride, whose gap may be several eV too narrow.", "r²SCAN+U can choose the wrong magnetic order, or give one to a crystal that really has none.", "With a U, an order of the d orbitals can distort a crystal far more than it really does."], "caution": "The crystal's structure or ground state is in some doubt; see the notes after the results.", "values": {"mean_charges_e": {"Na": 0.92, "Co": 1.79, "F": -0.75}, "mean_basin_volumes_Å3": {"Na": 8.5, "Co": 8.1, "F": 14.8}}, "structure": {"cell": {"a": 5.238, "b": 9.087, "c": 4.782, "beta": 90.18}, "sites": [["Na", "2a", 0, 0, 0], ["Co", "4h", 0, 0.3314, 0.5], ["F", "4i", 0.3651, 0, 0.2879], ["F", "8j", 0.1794, 0.1823, 0.723]], "relaxed_in": "r²SCAN+U (U = 2.3 eV on Co)", "starting_structure": "a calculated one from the Alexandria database"}, "ground_state": {"method": "r²SCAN+U", "program": "our DFT code", "energy_above_hull_meV_per_atom": 45, "magnetic_order": "ferromagnetic", "kind_of_order_is_decided_in_this_method": false}, "notes_on_the_results": {"notes": ["The remaining notes are on the crystal's structure and ground state.", "The crystal's structure is within 0.1 Å of space group P-31m.", "The crystal's relaxation began in space group P-31m with 9 atoms in the primitive cell, and didn't keep that symmetry.", "Another structure of this formula, one built by analogy with a form of CaCo₂F₆, in space group P312, lies 16 meV per atom below the crystal.", "The magnetic order is undecided, since the lowest states are too close to rank with confidence."]}, "run_times": {"this_property": ["Our DFT code, r²SCAN+U single point with Bader charges (9 atoms, 320 k-points, spin-polarised): 31 s on 16 vCPUs (Intel Xeon)."]}}